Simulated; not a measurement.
{"formula": "La2Sb", "space_group": "I4/mmm", "property": "surface energy and work function", "of": {"face": "(1 0 1)", "terminations": ["La, with La at 0.81 Å and Sb at 1.62 Å beneath it as cut", "La, with Sb at 0.81 Å beneath it as cut"]}, "method": {"name": "r²SCAN+rVV10 on a slab", "program": "dft", "known_error": "In our r²SCAN tests on four faces of Fe and Ni, work functions were 0.25 to 1.0 eV too low, and Fe's mean surface energy matched measurement; other magnets' are untested."}, "notes": ["The slab was started in the crystal's magnetic order, and no other was tried at the face.", "The surface stress is rough: in our test on one face of a metal, it went from 0.8 to 1.9 N/m with the mesh and the thickness.", "The cut breaks 18.3 La–La (3.25 to 4.12 Å) and 13.7 La–Sb (3.36 to 3.40 Å) bonds per nm², for the two new faces together.", "The slab's two sides differ, so its energy and stress are their means, and any pair of numbers is in the order of the terminations.", "The slab is bare and stoichiometric. A learned potential (PET-OMat) chose its cut and starting positions, from which r²SCAN+rVV10 relaxed it, with its middle held. A reconstruction may have been missed, and no other thickness was tried.", "The values leave out spin–orbit coupling."], "caution": "The crystal's structure or ground state is in some doubt; see the notes after the results.", "values": {"mean_surface_energy_J_per_m2": 1.07, "work_function_eV": [2.82, 2.89], "mean_tensile_surface_stress_averaged_over_directions_N_per_m": 1.2, "outer_atoms_move_out_from_slab_middle_A": [{"La": -0.06}, {"La": -0.35}]}, "structure": {"cell": {"a": 4.602, "c": 18.406}, "sites": [["La", "4c", 0, 0.5, 0], ["La", "4e", 0, 0, 0.1813], ["Sb", "4e", 0, 0, 0.3637]], "relaxed_in": "r²SCAN+rVV10", "starting_structure": "a measured one from the Crystallography Open Database", "slab": {"atoms": 18, "thickness_A": 13.4, "surface_cell": {"a": 4.6, "b": 9.76, "gamma": 103.6}}}, "ground_state": {"method": "r²SCAN+rVV10", "program": "dft", "energy_above_hull_meV_per_atom": 0, "magnetic_order": "ferromagnetic", "kind_of_order_is_decided_in_this_method": false}, "notes_on_the_results": {"notes": ["Another cut of this face gives 1.07 J/m².", "The remaining notes are on the crystal's structure and ground state.", "The magnetic order is undecided, since the lowest states are too close to rank with confidence. DFT often gives a metal weak moments that the real one lacks, so this one's may not be real."]}, "run_times": {"this_property": ["The learned potential PET-OMat, first guess at the structure, which DFT may not use (6 atoms): 7 s on 4 vCPUs (Intel Xeon).", "The learned potential PET-OMat, screening and relaxations of candidate slabs, 3 runs (at most 96 atoms): from 23 s (1 face) to 2.0 min (12 faces) on 16 vCPUs, summing to 3.0 min.", "r²SCAN+rVV10 relaxation in a fixed cell, 5 runs (spin-polarised, cell with vacuum): from 74 s (12 atoms, 64 k-points, 4 steps) to 19 min (48 atoms, 12 k-points, 12 steps) on 16 vCPUs (Intel Xeon), summing to 45 min.", "r²SCAN+rVV10 single point, 10 runs (spin-polarised): from 35 s (12 atoms, 144 k-points, cell with vacuum) to 13 min (36 atoms, 36 k-points, cell with vacuum) on 16 vCPUs, summing to 55 min.", "Together these used 27 vCPU-hours.", "These runs were for 5 cuts of its faces together."]}}